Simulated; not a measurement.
{"formula": "SnO2", "space_group": "P4_2/mnm", "property": "the electronic and static permittivities, Born charges and optical vibrations at Γ", "method": {"name": "the dielectric response, starting from the crystal as relaxed in r²SCANh", "program": "our DFT code", "run_in": "r²SCANh", "as_run": ["Our DFT code calculated the response to a field and the vibrations at Γ by perturbation theory in r²SCANh, for the relaxed crystal."], "by_quantity": ["birefringence: r²SCANh, of the electrons alone, at long wavelengths; in size", "refractive index: r²SCANh, of the electrons alone, at long wavelengths"], "in_general": "Perturbation theory gives the electronic permittivity and, except in most magnets, the Born charges. Where it can't take the ground state's functional, another stands in. Harmonic vibrations give the ions' part. Against measurements, r²SCAN's electronic permittivity was typically 5% off (HSE06's 2%), at worst 31% high or 66% low, and the top frequency 3%. Across 120 crystals, r²SCAN's static permittivity was typically 4% off below 20, and 21% above. Our DFT code gives the electrons' response and force constants. A repeat uses VASP. Our own scripts take slopes where runs give only forces or Berry phases, impose symmetry and sum rules, find the modes, and apply Gonze and Lee's formulas."}, "notes": ["Our DFT code calculated the response to a field and the vibrations at Γ by perturbation theory in r²SCANh, for the relaxed crystal."], "values": {"electronic_permittivity": 3.89, "static_permittivity": 10.7, "refractive_index": 1.972, "birefringence": 0.09, "lowest_optical_vibration_at_Γ_in_cm⁻¹": 125, "highest_vibration_at_Γ_without_the_longitudinal_shift_in_cm⁻¹": 783, "highest_vibration_at_Γ_with_the_longitudinal_shift_in_cm⁻¹": 783}, "structure": {"cell": {"a": 4.743, "c": 3.188}, "sites": [["Sn", "2a", 0, 0, 0], ["O", "4f", 0.3059, 0.3059, 0]], "relaxed_in": "r²SCANh", "starting_structure": "a measured one from the Crystallography Open Database"}, "notes_on_the_results": {"notes": ["Electronic permittivity ε∞, with the ions held: 3.77 in the plane of a and b and 4.13 along c, with a mean of 3.89. Well below the gap and above the vibrations, the mean gives a refractive index of 1.972, and the birefringence is 0.090, with the higher index for a field along c.", "Born charges in e, as means over directions: Sn +4.28 (principal values +3.74, +4.54 and +4.57), O −2.14 (principal values −2.78, −2.27 and −1.38).", "Static permittivity, with the ions free and the cell held: 11.5 in the plane of a and b and 9.24 along c, with a mean of 10.7. Of the 6.84 that the ions add to the mean, 3.07 comes from the vibration at 249 cm⁻¹ (kinetic energy 71% O and 29% Sn), 1.70 from that at 468 cm⁻¹ (79% O and 21% Sn) and 1.11 from that at 610 cm⁻¹ (93% O). The polar vibrations' mean frequency, weighted by what each adds and taken over inverse squares, is 309 cm⁻¹.", "Optical vibrations at Γ, without the longitudinal shift, in cm⁻¹: 125, 154, 249* (×2), 290* (×2), 385, 468*, 473 (×2), 574, 610* (×2), 634, 783. Those marked * are infrared-active. The lowest one's kinetic energy is 100% O, and the highest one's 100% O. With the field that a long polar wave brings, the polar vibrations reach 762 cm⁻¹ at most, so the highest frequency is still the 783 of one that isn't polar."]}, "run_times": {"this_calculation": ["Our DFT code, r²SCANh DFPT Γ-point phonons with their ground state (6 atoms, 250 k-points): 3.6 min on 16 vCPUs (Intel Xeon).", "Our DFT code, r²SCANh single point (6 atoms, 54 k-points): 14 s on 16 vCPUs (Intel Xeon).", "Our DFT code, r²SCANh DFPT permittivity and Born charges with their ground state, 2 runs (6 atoms): 1.8 min (250 k-points) and 1.9 min (54 k-points) on 16 vCPUs (Intel Xeon).", "Together these used 2.0 vCPU-hours."]}}